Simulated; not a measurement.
{"formula": "BaAuSn2Ge", "space_group": "I4mm", "property": "plasma frequency and Fermi velocity", "method": {"name": "r²SCAN", "program": "The DFT code and BoltzTraP2 26.3.1", "known_error": "In our tests on 28 metals, its plasma frequencies missed the measured ones by 13% in the median and were mostly too high, most of all in the magnets Fe and FeSn, at 1.7 and 2.6 times the measured."}, "notes": ["BoltzTraP2 interpolated the bands from 153 irreducible k-points. The sums over the Fermi surface are at 300 K, without spin–orbit coupling. The plasma frequency is Drude's, unscreened. All electrons are taken to have one mean free path λ, which isn't calculated. Correlations that make electrons heavier are left out."], "structure": {"cell": {"a": 4.928, "c": 10.888}, "sites": [["Ba", "2a", 0, 0, 0], ["Au", "2a", 0, 0, 0.3671], ["Sn", "4b", 0, 0.5, 0.2439], ["Ge", "2a", 0, 0, 0.6036]], "relaxed_in": "r²SCAN", "starting_structure": "a calculated one from the Open Quantum Materials Database"}, "values": {"plasma_frequency_eV": 4.61, "rms_fermi_velocity_1e5_m_per_s": 10.6, "resistivity_times_mean_free_path_1e-16_ohm_m2": 25.8, "lowest_plasma_frequency_eV": 2.13, "highest_plasma_frequency_eV": 5.44, "resistivity_times_mean_free_path_along_best_axis_1e-16_ohm_m2": 19.1, "resistivity_times_mean_free_path_along_worst_axis_1e-16_ohm_m2": 89.4}, "ground_state": {"method": "r²SCAN", "program": "dft", "energy_above_hull_meV_per_atom": 22, "magnetic_order": "none"}, "notes_on_the_results": {"notes": ["The plasma frequency is 5.44 eV in the ab plane and 2.13 along c, with a root mean square of 4.61. On their own k-mesh, these sums have 0.19 states per eV and atom at the Fermi level.", "The resistivity times λ is 19.1 × 10⁻¹⁶ Ω m² in the ab plane and 89.4 along c, with a harmonic mean of 25.8."]}, "run_times": {"this_property": ["r²SCAN single point with band energies, 3 runs (5 atoms, 400 k-points): from 20 s (bands at 66 k-points) to 46 s (bands at 320 k-points) on 4 vCPUs (AMD EPYC), summing to 95 s.", "BoltzTraP2, band interpolation and Boltzmann transport, 2 runs (5 atoms, 4 bands): 9 s (66 irreducible k-points) and 9 s (153 irreducible k-points) on 4 vCPUs (Intel Xeon).", "Together these used 7.5 vCPU-minutes."]}}